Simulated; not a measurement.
{"subject": "Segregation of Si in place of Ni to the coincidence interface of Si-terminated NiSi2(111) with N-terminated TiN(111)", "series": ["Guests in place of Ni at the coincidence interface of Si-terminated NiSi2(111) with N-terminated TiN(111), in which the guest changes", "Si in place of Ni at the interfaces of NiSi2 (fluorite), in which the other material or the faces that meet changes"], "method": "Plane-wave PAW r²SCAN, at a cutoff of 510 eV, with no spin–orbit coupling, zero-point energy or entropy. The periodic cell has 192 sites and one guest for every 0.88 nm² of the interface, 10.1 Å from its images. Its size is fixed, and its second interface, whose atoms are held, is 16.2 Å away across the NiSi2. The learned potential PET-MAD proposed forms at the interface from 47 starts. r²SCAN relaxed 8 of those forms, mostly the likeliest to be lowest. The perfect crystal, in a cell of 96 sites, was searched likewise. A guest beside a vacancy wasn't tried, and a large one may lie lower there. Nor was it tried on the sites of the TiN or inside that, where it may lie lower. Relaxations ran to 0.015 eV/Å, looser than the program's default, on 4 k-points with a Gaussian smearing of 0.25 eV. Each energy is a single point on 27 k-points, at a smearing of 0.15 eV, with a search for lower electronic states, extrapolated to no smearing. In those the program solves a few k-points and interpolates to the rest, which isn't its default, and the search's trials take a coarser mesh. The other cells' meshes are about as dense. The other methods are such single points on r²SCAN's lowest structures, scaled to their own volume of NiSi2: PBEsol (480 eV, lengths × 1.0007) and RPBE (480 eV, lengths × 1.0174). Neighbours are an element's atoms up to 1.25 times as far as its nearest. A segregation energy is a form's energy less that of the guest's lowest form in the perfect crystal, so a negative one means that the interface binds it. Whether the guest would dissolve or precipitate isn't tested.", "known_errors": "In our tests on 6 cases at interfaces, twice the area moved the lowest segregation energy by 0.04 eV on average (8% of the mean size, and at most 0.11 eV), and the change in the work of separation by 0.07 eV on average (8% of the mean size, and at most 0.18 eV). Harder searches on other potentials found a form over 0.05 eV lower, in the bulk or at the interface, in none of 20 random cases, and on the faces in 4 of 20. None of those tests had a compound wire or SiO2. ", "lab_check": "Too few measurements could be compared to pass or fail our segregation energies at interfaces. Against the only one, a loosely measured enthalpy at Al's interface with Al₂O₃, r²SCAN bound the guest too weakly, by 57% of the measured size.", "clean_interface": {"method": "r²SCAN", "surface_cells_of_wire_and_partner": [7, 12], "angle_between_their_shortest_lattice_vectors_deg": 10.9, "wire_strain_percent": 0, "partner_principal_strains_percent": [-2.8, -2.8], "wire_thickness_A": 16.2, "partner_thickness_A": 8.8, "wire_atoms_in_a_full_layer": 21, "wire_atoms_added_at_the_interface": 3, "wires_outer_layers": [{"atoms": 24, "spacing_from_the_partners_first_layer_A": 2.59}], "pairs_across_the_interface": {"Ni-N": {"shortest_A": 3.07}, "Ni-Ti": {"shortest_A": 3.98}, "Si-N": {"shortest_A": 1.75, "within_2.18_A": {"pairs_per_nm2": 18.2, "mean_A": 1.8}}, "Si-Ti": {"shortest_A": 2.71, "within_3.25_A": {"pairs_per_nm2": 17.1, "mean_A": 2.85}}}, "a_layer_of_the_wire": "It has 3 planes, over which its values are means. The outermost plane is 1.34 Å from the partner's first layer.", "work_of_separation_J_m2": 2.69, "parted_face": "The faces keep the interface's own arrangement or number of atoms, so they aren't both perfect.", "work_of_adhesion_against_a_perfect_face_J_m2": 2.26, "work_of_parting_one_layer_within_the_wire_J_m2": 2.46, "doubts": ["Some of these results are doubtful; see the notes after them."], "found_by": "learned potentials' searches over translations and the number of the wire's formula units, with the lowest forms relaxed in r²SCAN. The orientation and termination were chosen, and the interface was kept sharp.", "antisites": "The clean interface already has Si on a site of the crystal's Ni (1.7 Å from the plane) and Ni on a site of the crystal's Si (4.1 Å from the plane). Sites here are named by their atoms in the clean cell. So a guest or vacancy in such an atom's place is really on the other sublattice, and its binding includes that antisite's removal, while the other element in its place restores the crystal's order.", "notes_on_the_results": {"doubts": ["At this strain the bare N-terminated face is metastable. "]}}, "in_the_perfect_crystal": [{"form": "in place of Ni", "r²SCAN": {"site_without_the_guest": {"neighbours": "8 Si at a mean 2.33 Å", "Voronoi_volume_A3": 11.0}, "guest_to_neighbours_A": {"Si": [2.44, 2.44, 2.44, 2.44, 2.44, 2.44, 2.44, 2.44]}, "guest_Voronoi_volume_A3": 12.6, "largest_move_of_the_host_A": 0.11, "guest_Bader_charge_e": 0.21}}], "at_the_interface": [{"form": "in place of Ni, 2.2 Å from the plane (the roomiest site)", "such_places_per_nm2": 1.14, "r²SCAN": {"site_without_the_guest": {"neighbours": "6 Si at a mean 2.31 Å", "Voronoi_volume_A3": 13.5}, "guest_to_neighbours_A": {"Si": [2.37, 2.43, 2.46, 2.52, 2.54, 2.55], "N": [2.97, 3.34, 3.6]}, "guest_Voronoi_volume_A3": 15.6, "largest_move_of_the_host_A": 0.24, "guest_Bader_charge_e": -0.18, "segregation_energy_eV": -1.54}}, {"form": "in place of Ni, 2.2 Å from the plane", "such_places_per_nm2": 1.14, "r²SCAN": {"site_without_the_guest": {"neighbours": "6 Si at a mean 2.32 Å, 1 Ni at a mean 2.53 Å and 3 N at a mean 3.40 Å", "Voronoi_volume_A3": 12.7}, "guest_to_neighbours_A": {"Si": [2.34, 2.42, 2.47, 2.49, 2.5, 2.65], "Ni": [2.36], "N": [2.96, 3.49, 3.67]}, "guest_Voronoi_volume_A3": 14.5, "largest_move_of_the_host_A": 0.19, "guest_Bader_charge_e": 0.09, "segregation_energy_eV": -1.48}}, {"form": "in place of Ni, 2.3 Å from the plane", "such_places_per_nm2": 1.14, "r²SCAN": {"site_without_the_guest": {"neighbours": "5 Si at a mean 2.25 Å and 3 Ni at a mean 2.56 Å", "Voronoi_volume_A3": 11.8}, "guest_to_neighbours_A": {"Si": [2.25, 2.42, 2.44, 2.47, 2.59], "Ni": [2.34, 2.35, 2.38]}, "guest_Voronoi_volume_A3": 12.7, "largest_move_of_the_host_A": 0.36, "guest_Bader_charge_e": 0.5, "segregation_energy_eV": -1.4}}, {"form": "in place of Ni, 2.3 Å from the plane", "such_places_per_nm2": 1.14, "r²SCAN": {"site_without_the_guest": {"neighbours": "7 Si at a mean 2.35 Å and 1 Ni at a mean 2.51 Å", "Voronoi_volume_A3": 11.7}, "guest_off_that_site_A": 0.33, "guest_to_neighbours_A": {"Ni": [2.32], "Si": [2.4, 2.46, 2.5, 2.5, 2.5, 2.53, 2.67], "N": [3.02, 3.59]}, "guest_Voronoi_volume_A3": 13.5, "largest_move_of_the_host_A": 0.36, "guest_Bader_charge_e": -0.11, "segregation_energy_eV": -1.22}}, {"form": "off its site, 1.9 Å from the plane, with one Ni site (the tightest) left empty 1.8 Å away", "such_places_per_nm2": 1.14, "r²SCAN": {"site_without_the_guest": {"neighbours": "7 Si at a mean 2.29 Å", "Voronoi_volume_A3": 11.4}, "guest_off_that_site_A": 1.8, "guest_to_neighbours_A": {"Ni": [2.32, 2.42], "Si": [2.42, 2.43, 2.44, 2.69, 2.88], "N": [2.83, 3.32, 3.45]}, "guest_Voronoi_volume_A3": 15.0, "largest_move_of_the_host_A": 1.8, "guest_Bader_charge_e": 0.19}}, {"form": "off its site, 2.0 Å from the plane, with one Ni site left empty 1.9 Å away", "such_places_per_nm2": 1.14, "r²SCAN": {"site_without_the_guest": {"neighbours": "7 Si at a mean 2.34 Å", "Voronoi_volume_A3": 12.5}, "guest_off_that_site_A": 1.86, "guest_to_neighbours_A": {"Ni": [2.31, 2.55], "Si": [2.31, 2.37, 2.39, 2.43], "N": [2.95, 3.34, 3.43]}, "guest_Voronoi_volume_A3": 14.4, "largest_move_of_the_host_A": 0.37, "guest_Bader_charge_e": 0.02}}], "lowest_form": {"segregation_energy_eV": {"r²SCAN": -1.54, "PBEsol": -1.52, "RPBE": -1.31}, "agreement": "The methods agree on the sign. In r²SCAN, PBEsol and RPBE the interface binds the guest. They span 0.23 eV, or 15% of the largest."}, "cohesion": {"method": "The cell is parted between its two materials by 13 Å of vacuum, with a dipole correction, and relaxed. The change in the work of separation is the guest's energy on the faces less that in its lowest form at the interface (Rice and Wang's measure), so a positive one strengthens it and a negative one embrittles it. This is ideal brittle parting, with no plasticity, and it matters only as far as the guest gathers there. r²SCAN relaxed 4 of the potential's forms on the faces. The two materials stay joined at the cell's second interface.", "lab_check": "This sort missed its lab check, of the sign of a guest's effect on adhesion. With the guest in the lowest form that counted on either face, r²SCAN (in some cases r²SCAN+rVV10) had the right sign in 12 of 13 cases where it lowers a measured adhesion, and in 6 of 11 where it raises one (3 of 11 before we found values on oxides' faces unsound, and stopped counting them). With the guest kept on the wire's face those were 9 of 13 and 9 of 11. Most of the measurements are loose, and a bare face can be far more reactive than a real one.", "doubts": ["Some of these results are doubtful; see the notes after them."], "with_the_guest_on_the_face_of_the_wire": {"form": "in place of Ni, 1.1 Å beneath the outermost plane of the face of NiSi2, though open to the vacuum", "r²SCAN": {"site_without_the_guest": {"neighbours": "6 Si at a mean 2.36 Å and 3 Ni at a mean 2.56 Å", "Voronoi_volume_A3": 12.1}, "guest_off_that_site_A": 1.01, "guest_to_neighbours_A": {"Ni": [2.42, 2.42], "Si": [2.43, 2.47, 2.51, 2.78]}, "largest_move_of_the_host_A": 1.33, "guest_Bader_charge_e": 0.11, "change_in_work_function_eV": 0.01, "segregation_energy_eV": -3.22}, "change_in_work_of_separation_eV_per_guest": {"r²SCAN": -1.68, "PBEsol": -1.35, "RPBE": -1.32}, "at_this_coverage": {"r²SCAN": {"J_m2": -0.31, "percent_of_the_clean_work": -11.4}}, "agreement": "The methods agree on the sign. In r²SCAN, PBEsol and RPBE it lowers the work of this parting, which may not be the easiest. They span 0.36 eV, or 21% of the largest."}, "with_the_guest_on_the_face_of_the_other_material": "No form there counted, so there's no value, though that parting may be the easier one.", "notes_on_the_results": {"doubts": ["The clean NiSi2 parts more easily within itself, so this isn't where the joint would break, and its own atoms may also gain by staying on the other face.", "So its faces are metastable, and the value of a guest that disturbs them is unsure by up to about 1.0 eV."]}}, "structure": {"about": "The lowest form at the interface, relaxed in r²SCAN, in Å, from the guest outwards. The interface is normal to z.", "cell": [[9.52, 3.298, 0.0], [-7.616, 6.596, 0.0], [-0.016, -0.353, 24.929]], "atoms": "Si 0.00 0.00 0.00; Si 0.21 -2.11 -1.04; Si -1.80 1.28 -1.02; Si -0.02 2.28 0.94; Si 0.15 0.19 -2.51; Si 2.09 1.09 -0.94; Si -2.22 -0.72 1.02; N 0.61 -0.91 2.76; Si 1.78 -1.94 1.85; N -0.36 1.98 2.67; N -2.34 -0.35 2.71; Si -2.00 -3.05 0.35; Ni 2.16 -2.98 -0.15; Ni -3.70 0.31 -0.33; Ni -1.68 3.37 -0.23; Ni 1.96 3.24 -0.20; Ti -0.74 0.28 3.78; Ni 0.27 -1.95 -3.32; Ni -1.72 1.24 -3.37; N 2.52 1.45 2.73; Ni 2.10 1.21 -3.31; Ni 4.11 0.13 -0.25; Ni -1.67 -3.17 -2.05; Ni -0.10 -4.13 -0.15; Si 3.76 0.35 1.91; Si -3.57 -1.99 -1.14; N 3.23 -1.24 2.70; Si -3.60 2.45 0.84; N -1.32 -3.14 2.89; Si -3.64 0.21 -2.58; Si 2.17 -3.06 -2.45; Si -1.70 -1.01 -4.02; Si -0.14 -4.09 1.97; Si 2.75 3.06 1.96; Ti 2.04 -0.21 4.08; Si -1.71 3.43 -2.50; Si 0.15 4.50 -1.02; Si 4.06 -2.05 -0.87; N 1.35 -3.47 2.79; Si 0.20 2.32 -4.09; Si 2.08 3.42 -2.50; Si 2.16 -0.96 -4.08; Ti 0.13 -2.40 4.08; Si 4.03 0.13 -2.53; Ti 1.07 2.50 4.02; N -3.40 2.48 2.63; Ti -2.71 -1.98 3.87; Ti -1.75 2.99 3.81; N 1.59 4.20 2.78; Ti -3.65 0.82 3.78; N 0.78 0.87 5.20; Ni -3.65 -1.99 -3.38; N -1.12 -1.33 5.17; Si -5.44 -0.94 0.15; Ni 0.18 4.46 -3.34; Ni 4.06 -2.04 -3.32; N -2.04 1.38 5.09; Si 0.09 -4.17 -3.93; N 1.78 -1.91 5.23; Ti 3.08 -3.05 3.98; Si -3.63 2.36 -4.04; Si -5.69 1.41 -0.86; N 5.13 0.79 2.90; Si 0.21 -2.05 -5.59; Si -1.69 1.22 -5.63; N -5.35 0.28 2.90; Ti 4.03 1.96 4.14; Si 2.10 1.21 -5.61; Si 5.94 -1.40 1.05; N -0.18 3.57 5.21; Ti 4.92 -0.88 4.03; N 3.65 0.28 5.28; Ti 0.48 -0.77 6.43; N -3.91 -0.81 5.20; Ni -5.57 1.32 -3.26; N 2.69 3.06 5.28; N -0.17 -4.11 5.26; Ni -1.68 -0.96 -6.41; Ti -0.45 1.95 6.45; Ti -2.37 -0.25 6.37; Ni 0.21 2.33 -6.41; Ni 2.13 -0.98 -6.42; Si -5.56 -0.90 -4.01; N 6.14 -1.84 2.76; Si -3.59 -2.06 -5.63; Ti 2.39 1.42 6.50; Si 0.22 0.13 -7.16; Si 4.04 -2.06 -5.61; Si 0.20 4.54 -5.61; Si 5.99 -0.91 -3.99; Ti -1.43 -3.02 6.44; N -4.84 1.93 5.22; N 4.61 -2.50 5.21; Ti 3.34 -1.35 6.49; Ti 1.46 -3.55 6.47; Ni 0.18 -4.23 -6.38; Ti -3.32 2.47 6.45; Ni -3.61 2.32 -6.37; N -0.76 0.34 7.68; Ti -6.44 1.44 4.16; Ni 3.99 2.35 -6.31; Ti 1.44 4.14 6.50; Si -5.55 1.27 -5.56; N 2.09 -0.26 7.69; Si -3.63 0.12 -7.11; N 0.16 -2.44 7.62; Si -1.71 -3.16 -7.15; Si 2.11 -3.18 -7.15; Si -1.70 3.43 -7.14; Si 4.02 0.16 -7.12; Si 2.12 3.45 -7.12; N 1.10 2.51 7.74; Ti -5.19 0.29 6.48; N 6.49 -0.28 5.22; N -2.69 -1.87 7.66; Ti 5.23 0.82 6.48; N -1.73 3.03 7.76; N -3.60 0.84 7.72; Ni 5.92 -0.96 -6.39; Ti 7.70 -1.41 4.01; N 3.06 -3.06 7.71; N 3.98 1.95 7.73; Si -1.68 -0.98 -8.73; Ti -1.01 -1.30 8.83; Si 0.23 2.33 -8.72; Si 2.11 -1.00 -8.73; Ti 0.90 0.85 8.99; Ti 6.17 -1.93 6.48; N 4.92 -0.83 7.74; Ti 1.74 -2.02 8.84; Ti -2.00 1.36 9.02; Ni 0.24 0.14 -9.48; Si -3.60 2.29 -8.70; Si 0.20 -4.27 -8.71; Ti 3.66 0.23 8.98; Ti -0.25 -4.02 8.86; Ti -0.13 3.67 9.04; Ti -3.90 -0.77 8.96; Si 4.01 2.32 -8.64; Ti 2.65 3.08 8.97; N 0.61 -0.85 10.01; Ni -3.62 0.07 -9.42; Ni -1.73 -3.17 -9.48; N -6.51 1.39 7.69; Ni -1.70 3.41 -9.48; Ni 2.12 -3.23 -9.48; Ni 3.99 0.16 -9.43; Ni 2.16 3.42 -9.43; N -0.37 1.95 10.08; Si -1.72 1.16 -10.17; N -2.24 -0.34 10.15; Si 0.21 -2.09 -10.20; Ti 4.54 -2.48 9.04; Ti -4.96 1.86 8.98; N -1.44 -2.87 10.01; Si 5.90 -0.97 -8.71; Si 2.12 1.25 -10.32; N 2.51 1.41 10.24; N 1.34 -3.64 10.02; N 3.20 -1.42 10.18; N -3.35 2.40 10.08; N 7.72 -1.35 7.70; Ti 6.46 -0.16 8.98; Si 3.99 -2.04 -10.18; Si -3.64 -2.10 -10.32; Si 0.26 4.51 -10.19; N 1.45 4.30 10.18; N -5.26 0.19 10.23; N 5.18 0.94 10.23; Si 1.82 -1.19 11.32; Si -1.74 -1.64 11.32; Si -5.47 1.18 -10.32; Si 0.16 0.09 -11.86; Si 0.03 1.92 11.76; N 6.15 -1.82 10.08; Si 3.99 1.95 11.12; Si 0.45 -4.52 11.33; Si -3.62 0.01 -11.78; Si -1.70 3.39 -11.81; Si -1.68 -3.24 -11.87; Si 3.95 0.15 -11.78; Si 2.19 3.42 -11.78; Si -3.56 2.07 11.76; Si 2.13 -3.17 -11.86; Ni 2.08 0.91 12.30; Ni -1.79 1.17 -12.37; Ni 0.20 -2.10 -12.41; Ni -3.68 -2.50 12.30; Ni 0.28 4.43 -12.39; Ni 4.03 -2.02 -12.39; Si 5.98 -1.47 11.76; Ni -5.46 0.81 12.30"}, "run_times": ["relaxations with the learned potential PET-MAD, which propose the guest's sites, 3 runs (96 to 192 atoms): 89 to 522 s each on 16 vCPUs (AMD EPYC).", "r²SCAN relaxation, 14 runs (96 to 192 atoms): 94 to 1,735 s each on 8 vCPUs (AMD EPYC, Intel Xeon).", "r²SCAN single point, with a search for lower electronic states, in the DFT code, 2 runs (96 atoms): 442 to 624 s each on 8 vCPUs (AMD EPYC).", "PBEsol stresses of the perfect crystal, for its lattice, in the DFT code (3 atoms): 6 s on 16 vCPUs (AMD EPYC).", "PBEsol single point, with a search for lower electronic states, in the DFT code, 2 runs (96 atoms): 231 to 300 s each on 8 vCPUs (AMD EPYC).", "RPBE stresses of the perfect crystal, for its lattice, in the DFT code (3 atoms): 6 s on 16 vCPUs (AMD EPYC).", "RPBE single point, with a search for lower electronic states, in the DFT code, 2 runs (96 atoms): 266 to 277 s each on 8 vCPUs (AMD EPYC, Intel Xeon).", "r²SCAN single point, with a search for lower electronic states, in the DFT code, 2 runs (192 atoms): 48 to 75 s each on one H100.", "r²SCAN single point, with a search for lower electronic states, in the DFT code, 8 runs (192 atoms): 772 to 2,524 s each on 16 vCPUs (AMD EPYC, AMD EPYC 9755, Intel Xeon, Intel Xeon 6975P-C).", "PBEsol single point, with a search for lower electronic states, in the DFT code, 3 runs (192 atoms): 597 to 1,571 s each on 16 vCPUs (AMD EPYC, Intel Xeon).", "PBEsol single point, with a search for lower electronic states, in the DFT code, 2 runs (192 atoms): 30 to 41 s each on one H100.", "RPBE single point, with a search for lower electronic states, in the DFT code, 3 runs (192 atoms): 644 to 1,837 s each on 16 vCPUs (AMD EPYC, Intel Xeon).", "RPBE single point, with a search for lower electronic states, in the DFT code, 2 runs (192 atoms): 27 to 49 s each on one H100.", "r²SCAN relaxation, 2 runs (192 atoms): 25 to 36 s each on one H100.", "r²SCAN relaxation, 7 runs (192 atoms): 340 to 757 s each on 16 vCPUs (AMD EPYC, Intel Xeon)."]}